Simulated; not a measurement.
{"formula": "Ag2MoI4O14", "space_group": "C2/c", "property": "relaxed structure and ground state", "method": {"name": "revPBE+D3", "program": "dft", "in_general": "The crystal is relaxed with density functional theory in a plane-wave PAW code, using revPBE+D3, with spin. That is revPBE, a GGA functional, with the D3(BJ) correction for dispersion forces. DFT starts from a learned potential's guess (PET-MAD or PET-OMat) where that lies near the starting structure, and from the starting structure too where the guess goes far. A few collinear magnetic orders are tried wherever a moment survives, and the relaxation keeps the starting symmetry unless such an order lowers it. All this is at 0 K, for perfectly ordered crystals, without zero-point energy, spin–orbit coupling or a Hubbard U."}, "values": {"volume_Å3_per_atom": 14.9, "density_g_per_cm3": 5.54, "formation_energy_eV_per_atom": -0.517, "band_gap_eV": 1.92, "least_direct_gap_eV": 2.01, "magnetic_order": "none"}, "structure": {"cell": {"a": 12.48, "b": 5.801, "c": 17.498, "beta": 98.97}, "sites": [["Ag", "8f", 0.1685, 0.0012, 0.4632], ["Mo", "4e", 0, 0.922, 0.25], ["I", "8f", 0.0447, 0.4211, 0.5898], ["I", "8f", 0.2135, 0.5101, 0.8256], ["O", "8f", 0.0144, 0.154, 0.8594], ["O", "8f", 0.0476, 0.305, 0.9985], ["O", "8f", 0.1109, 0.1045, 0.255], ["O", "8f", 0.1156, 0.3741, 0.7461], ["O", "8f", 0.1184, 0.3879, 0.3895], ["O", "8f", 0.167, 0.2642, 0.5702], ["O", "8f", 0.2327, 0.2454, 0.1215]], "relaxed_in": "revPBE+D3", "starting_structure": "a measured one from the Crystallography Open Database", "before_relaxation": {"space_group": "C2/c", "cell": {"a": 12.629, "b": 5.703, "c": 17.521, "beta": 99.78}, "sites": [["Ag", "8f", 0.1768, 0.0036, 0.461], ["Mo", "4e", 0, 0.9341, 0.25], ["I", "8f", 0.0413, 0.3962, 0.5886], ["I", "8f", 0.213, 0.4908, 0.8254], ["O", "8f", 0.0134, 0.1367, 0.8604], ["O", "8f", 0.0485, 0.3008, 0.9992], ["O", "8f", 0.1087, 0.1181, 0.2569], ["O", "8f", 0.1119, 0.3606, 0.7482], ["O", "8f", 0.127, 0.4086, 0.3911], ["O", "8f", 0.1612, 0.2468, 0.571], ["O", "8f", 0.2321, 0.2707, 0.1258]]}}, "measured": ["Measured at an unlisted temperature: a = 12.629 Å, b = 5.703 Å, c = 17.521 Å and β = 99.78° (Sun et al., Dalton Transactions, 2009; COD 7024506). The relaxed volume is 0.6% larger. In the measured cell, the relaxed fractional coordinates put every atom within 0.17 Å of its measured place. One I atom's 3 nearest O in the measured crystal lie at a mean of 1.85 Å, and in the relaxed one the same atoms lie at a mean of 1.91 Å. Either the calculation or the measurement may be at fault, since published coordinates are often much less sure than the cell."], "notes_on_the_results": {"notes": ["Relaxed Ag₂MoI₄O₁₄: space group C2/c, 42 atoms in the primitive cell, 14.90 Å³ per atom, 5.54 g/cm³", "Neighbours: Ag has 6 O at 2.42 to 2.61 Å [distorted AgO₆ trigonal prism; 1 more O at 3.11 Å]. Mo has 6 O (2 at 1.73, 2 at 1.95 and 2 at 2.25 Å, the nearest two 105° apart) [MoO₆ octahedron, uneven bonds, angles 76 to 105°]. I1 has 5 O (3 at 1.85 to 1.98 and 2 at 2.26 to 2.39 Å). I2 has 3 O (1 at 1.82, 1 at 1.85 and 1 at 1.88 Å) [IO₃ trigonal pyramid]. O1 has 1 Mo at 1.95 Å, 1 I at 1.98 Å (Mo–O–I 129°) and 1 Ag at 2.59 Å. O2 and O5 have 2 I (1 at 1.85 to 1.90 and 1 at 2.26 to 2.39 Å) and 1 Ag at 2.47 to 2.61 Å. O3 has 1 Mo at 1.73 Å. O4 has 1 I at 1.88 Å and 1 Mo at 2.25 Å (I–O–Mo 130°). O6 has 1 I at 1.85 Å and 2 Ag at 2.42 and 2.60 Å. O7 has 1 I at 1.82 Å and 1 Ag at 2.55 Å (I–O–Ag 127°). The shortest Ag–Ag distance is 3.65 Å.", "Formation energy: −0.517 eV per atom, from fcc Ag (space group Fm-3m), bcc Mo (space group Im-3m), solid I₂ (space group Cmce) and O₂ molecules.", "Magnetism: no moments survive from a start with parallel spins.", "Band gap (revPBE+D3): 1.92 eV, indirect, from the zone-boundary point k = (1, 0, 0) to a point near k = (0, 0.4, 0). The least direct gap is 2.01 eV, at a point near k = (0, 0.4, 0). Here k is in the reciprocal axes of the conventional cell."]}, "run_times": {"this_calculation": ["The learned potential PET-MAD, first guess at the structure, which DFT may not use (42 atoms): 20 s on 4 vCPUs (AMD EPYC).", "revPBE+D3 single point (42 atoms, 15 k-points, spin-polarised): 97 s on 4 vCPUs (Intel Xeon).", "revPBE+D3 relaxation, 2 runs (42 atoms): 22 s (15 k-points, 11 steps) and 46 s (80 k-points, 2 steps) on 16 vCPUs.", "revPBE+D3 single point with band energies, 2 runs (42 atoms, 15 k-points): 28 s (bands at 47 k-points) and 59 s (bands at 68 k-points) on 16 vCPUs (Intel Xeon).", "s-dftd3, D3 dispersion energies at several volumes (42 atoms): 2 s on 4 vCPUs (Intel Xeon).", "Together these used 49 vCPU-minutes."]}}